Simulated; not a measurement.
{"formula": "Na2YHgF8", "space_group": "P-1", "property": "orbital make-up of the electronic states", "method": {"name": "r²SCAN, with Löwdin's projections of the states", "program": "our DFT code", "known_error": "In our tests on 61 crystals, our DFT code and VASP agreed within 0.05 eV on a centre and 1 point on a share nine times in ten, but another choice of orbitals often changes a share by 10 to 60% of itself, and typically moves a centre by 0.1 eV, or by 0.3 for an early metal's d and 0.7 for a metal's p."}, "notes": ["Our DFT code projects the states on free atoms' orbitals, made orthogonal by Löwdin's method, and our own script averages over energy, so counts and shares are approximate.", "A shell's centre is the mean energy of the middle 80% of its filled states, over all its element's atoms, and its marks are the means around their 10% and 90% points. Its count includes its share of the bonds, so a formally empty shell has one too.", "What a shell has below the lowest energy that is counted, as in the 2s bands of N, O and F, is left out, so its count can be short.", "Energies are from the valence-band top, and states are counted down to −12 eV, or −17 for Hg 5d. A shell may have gaps between its marks, so its centre is a mean and needn't be a level. Weight in a distant band can pull a mark far out, and the centre too.", "The shares of the highest filled and the lowest empty state are means over any states that are degenerate with them. Those within 0.3 eV can differ, since a flatter band nearby can outweigh that state.", "The rest of the states lies in shells that aren't named, such as most elements' outer s, or in no orbital, as between the atoms. Most metals' empty p shells aren't projected on, so their neighbours' counts and shares take in part of that weight.", "The d shell of Y is wide enough to take in part of the neighbours' states, so its weight in the filled states can be too high.", "These states are calculated without spin–orbit coupling, which would split Hg 5d.", "The remaining notes are on the crystal's structure and ground state.", "r²SCAN can choose the wrong magnetic order, or give one to a crystal that really has none."], "caution": "The crystal's structure or ground state is in some doubt; see the notes after the results.", "values": {"filled_shells": {"Y 4d": {"electrons_per_atom": 0.9, "centre_eV": -2.34, "lower_mark_eV": -3.3, "upper_mark_eV": -1.2}, "Hg 5d": {"electrons_per_atom": 9.5, "centre_eV": -4.66, "lower_mark_eV": -6.0, "upper_mark_eV": -1.4}, "F 2p": {"electrons_per_atom": 5.6, "centre_eV": -1.73, "lower_mark_eV": -3.7, "upper_mark_eV": -0.5}}, "shares_within_0.3_eV_of_the_valence_band_top_percent": {"F 2p": 80, "Hg 5d": 19, "the rest": 1}, "shares_within_0.3_eV_of_the_conduction_band_bottom_percent": {"F 2p": 65, "Hg 5d": 32, "the rest": 2}, "shares_of_the_highest_filled_state_percent": {"F 2p": 72, "Hg 5d": 27, "the rest": 1}, "shares_of_the_lowest_empty_state_percent": {"F 2p": 65, "Hg 5d": 32, "Y 4d": 1, "the rest": 2}}, "structure": {"cell": {"a": 3.815, "b": 5.432, "c": 7.742, "alpha": 86.8, "beta": 90.1, "gamma": 87.43}, "sites": [["Na", "2i", 0.4987, 0.503, 0.2469], ["Y", "1a", 0, 0, 0], ["Hg", "1b", 0, 0, 0.5], ["F", "2i", 0.0205, 0.2621, 0.7741], ["F", "2i", 0.0334, 0.2091, 0.2623], ["F", "2i", 0.4381, 0.7593, 0.4887], ["F", "2i", 0.4983, 0.7703, 0.9759]], "relaxed_in": "r²SCAN", "starting_structure": "a calculated one from the Alexandria database"}, "ground_state": {"method": "r²SCAN", "program": "our DFT code", "energy_above_hull_meV_per_atom": 47, "magnetic_order": "antiferromagnetic", "kind_of_order_is_decided_in_this_method": false}, "notes_on_the_results": {"notes": ["The remaining notes are on the crystal's structure and ground state.", "The magnetic order is undecided, since the lowest states are too close to rank with confidence.", "The gap depends on the order: in r²SCAN and on the same k-points, another state, with a net moment of 1.0 μB per formula unit, has a gap that is 0.10 eV narrower.", "At its size, the gap in r²SCAN is typically 20 to 40% too narrow, by our tests, and can be under half the real one."]}, "run_times": {"this_property": ["Our DFT code, r²SCAN single point with density of states (24 atoms, 128 k-points, 630-point k-mesh for the density of states, spin-polarised): 2.8 min on 16 vCPUs (Intel Xeon)."]}}